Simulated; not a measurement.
{"fragment": "NO", "formula": "NO", "covered_by": "hfac*, 2 in the cell, or 1.3 a nm²", "abbreviations": {"hfac": "hexafluoroacetylacetonate, C5HO2F6"}, "face": "Rh(111)", "about": "Part of a network of reactions for the thermal atomic layer deposition of Rh on itself. The slab was cut from the crystal at rev-vdW-DF2's lattice (a = 3.811 Å), and is 6.6 Å thick, with its lowest 50% of atoms held. In rev-vdW-DF2's tests of this slab with Cl, CO and an adatom, a finer k-mesh than the energies' moved an energy of adsorption by up to 0.01 eV (0.6%), a wider cell (where the site was the same) by 0.04 eV (2.1%), and more held layers by 0.06 eV (3.0%), where the percentages are of those energies' mean size. The clean slab has no moment in rev-vdW-DF2, but r²SCAN+rVV10 has a magnetic state that is 3 meV an atom lower, which isn't used.", "method": "Plane-wave PAW DFT in our DFT code. rev-vdW-DF2 made the structures and vibrations, from starts that learned potentials proposed, and r²SCAN+rVV10, optB88-vdW and RPBE are single points on those structures. optB88-vdW is close kin to rev-vdW-DF2, so their agreement shows little. RPBE has no dispersion, so it binds large fragments too weakly, to the slab and to each other. A star marks what is adsorbed. Energies are electronic, with no zero-point energy unless they say so. PET-MAD ran with D3 dispersion. The slab is Rh100, with its lowest 50 atoms held, in a cell of 1.57 nm² by 25 Å, with a dipole correction. Its k-mesh is 2×2 shifted for structures and 3×3 for energies, which are extrapolated from a Gaussian smearing of 0.2 eV. Each energy had a search for lower electronic states. rev-vdW-DF2's also tested for a magnet, and the other methods have spin only where it found one. In a bond or a structure the slab's atoms are marked (s) and the layer's (l), and z is from the slab's highest atom under the layer alone. Atoms count as bonded within 1.22 times the sum of their covalent radii plus 0.1 Å, and hollows of different stacking aren't told apart. Wavenumbers are with the slab held still, so by the reduced mass the stretch of a bond to one of its atoms is too low, by up to about half where that atom is much the lighter. The layer is held still too, so the stretch of a heavy atom's bond to one of its light atoms can be several times too low. The layer's copies are spectators, and whatever the equation names is added to them. Every structure has that same count, which stay whole on the slab but are arranged anew, and its energy is taken against the layer alone, as its own search arranged it, which needn't be the lowest way. What is added can squeeze the spectators into the rest of a small cell, which can cost more than on a wide face at this coverage. Only a metal atom that is added, bare or in a complex, may bond to spectators, and not if one of its ligands is their like. Any other bond to one counts as another species, and so as another step. Whether such a layer would form, or last at a process's temperature, isn't tested here.", "the_layer_alone_in_rev-vdW-DF2": {"copies_by_their_bonds": {"C to 1 Rh (×3); O to 1 Rh; O to 2 Rh": 2}}, "known_errors": ["Against 9 binding energies of H, O and small molecules on Ru, Rh and Ir, derived from measurements, the mean absolute error was 0.33 eV (29% of the mean size) in rev-vdW-DF2, 0.49 (43%) in r²SCAN+rVV10, 0.33 (29%) in optB88-vdW and 0.29 (25%) in RPBE. In rev-vdW-DF2, all of them were too strong. RPBE's error is mostly that of NH₃ and two alkanes, which it binds too weakly or not at all. In rev-vdW-DF2, 7 differences between them of over 0.2 eV (0.61 on average) were 25% off, and 100% had the right sign. So rev-vdW-DF2 missed our pass mark (0.2 eV and 25%, with differences under 50% off and 85% right in sign). Trends between faces are barely tested. No measured case had a halogen, a precursor or a large ligand, or was on Mo or a compound.", "That check is of clean faces. Among spectators only two values were checked, water's binding among O on Ru and CO's barrier to burning among O on Rh (with 0.44 of a layer, against the measured 0.5), and the mean absolute error was 0.18 eV (20% of the mean size) in rev-vdW-DF2, 0.33 (37%) in r²SCAN+rVV10, 0.18 (21%) in optB88-vdW and 0.27 (30%) in RPBE. These are too few for a pass.", "A lower arrangement may exist. A fragment that is no step's reactant has seldom had such a start.", "Of 161 random states and tops on covered faces, a search twice as long from another seed found one lower by over 0.1 eV for 29 (18%), by 1.12 eV at most, and only a higher one for 25. It found one for 1 of the 2 that had none.", "In 14 random cases with no spin in the narrower cells, VASP's r²SCAN+rVV10 gave the saddles' heights over their two ends within 0.008 eV of this program's on average (1.0% of their mean size), and 0.04 eV at worst."], "search": "The learned potential PET-MAD relaxed 73 starts, and then 32 changes to the lowest. Another learned potential relaxed the lowest again. DFT relaxed 4 of the proposed structures.", "reaction": "NO(g) → NO*", "its_energy_eV": {"covered": {"rev-vdW-DF2": -2.65, "r²SCAN+rVV10": -2.71, "optB88-vdW": -2.59, "RPBE": -1.91, "range": "0.80 eV, 32% of their mean size (0.12 eV without RPBE)", "signs": "agree"}, "clean": {"rev-vdW-DF2": -2.68, "r²SCAN+rVV10": -2.76, "optB88-vdW": -2.6, "RPBE": -2.01}}, "rise_from_the_clean_face_eV": {"rev-vdW-DF2": 0.03, "r²SCAN+rVV10": 0.05, "optB88-vdW": 0.01, "RPBE": 0.1, "range": "0.09 eV, of values near zero (0.04 eV without RPBE)", "signs": "too near zero to tell"}, "in_rev-vdW-DF2": {"bonded": "N to 3 Rh", "bonded_on_the_clean_face": "N to 3 Rh", "bonds_to_the_slab_Å": {"N1–Rh(s)": [2.02, 2.02, 2.04]}, "own_bonds_Å": {"N1–O2": 1.21}, "bader_charge_e": -0.45, "bader_charges_e": {"N1": -0.08, "O2": -0.36}, "work_function_eV": {"the_layer_alone": 5.93, "with_it": 5.99}, "wavenumbers_cm-1": "154 164 331 398 401 1498", "to_the_nearest_spectators_Å": ["O2–F(l) 2.99", "O2–F(l) 3.32"], "structure_Å": "N1 0.00 0.00 1.11; O2 -0.01 -0.01 2.32; Rh(s) -1.36 -0.79 -0.16; Rh(s) 1.38 -0.78 -0.15; Rh(s) 0.02 1.60 -0.16; F(l) -0.73 2.81 3.01; F(l) -1.02 -3.12 2.90"}, "notes": ["Some of the clean face's values are from a cell of another width."], "run_times": ["a search for a fragment's layers with the learned potential PET-MAD (184 atoms): 4,902 s on 16 vCPUs (AMD EPYC).", "anneals by molecular dynamics, and relaxations with a learned potential, and not DFT (128 atoms): 99 s on one shared H100.", "relaxations with a learned potential, and not DFT, 2 runs (128 to 130 atoms): 1 to 2 s each on one shared H100.", "rev-vdW-DF2 relaxation of a slab in our DFT code, 9 runs (128 to 130 atoms): 165 to 428 s each on 16 vCPUs (AMD EPYC, Intel Xeon).", "rev-vdW-DF2 single point on a slab in our DFT code, with a search for lower electronic states, 4 runs (128 to 130 atoms): 104 to 2,424 s each on 16 vCPUs (AMD EPYC, Intel Xeon).", "a search for a fragment's poses with the learned potential PET-MAD (102 atoms): 219 s on 16 vCPUs (AMD EPYC).", "a search for a fragment's poses among spectators with the learned potential PET-MAD (130 atoms): 355 s on 16 vCPUs (AMD EPYC).", "r²SCAN+rVV10 single point on a slab in our DFT code, with a search for lower electronic states, 2 runs (128 to 130 atoms): 550 to 762 s each on 16 vCPUs (AMD EPYC, Intel Xeon).", "optB88-vdW single point on a slab in our DFT code, with a search for lower electronic states, 2 runs (128 to 130 atoms): 129 to 548 s each on 16 vCPUs (AMD EPYC, Intel Xeon).", "RPBE single point on a slab in our DFT code, with a search for lower electronic states, 2 runs (128 to 130 atoms): 91 to 190 s each on 16 vCPUs (AMD EPYC, Intel Xeon).", "rev-vdW-DF2 force constants of an adsorbate by finite differences in our DFT code (130 atoms): 694 s on 16 vCPUs (AMD EPYC)."]}